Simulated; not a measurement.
{"formula": "Ti5TaO12", "space_group": "C2/m", "property": "thermal expansion", "method": {"name": "harmonic phonons by finite displacements in r²SCAN+U", "program": "Our DFT code for the forces and phonopy 4.13 for the interpolation, with our own scripts for the force constants and sums", "known_error": "In our tests of r²SCAN, 11 of 136 crystals with a measured structure had an imaginary mode, and in 7 crystals whose lowest mode was at 20i to 73i cm⁻¹, VASP's lay within 9 cm⁻¹ of it."}, "notes": ["r²SCAN can invent an imaginary mode in a magnetic metal: in our test it gave a stable ferromagnet (hcp Co) a large one, in two programs.", "The k-points can move a metal's low modes far: in our tests a denser mesh raised one by half in one metal, and made a large imaginary one real in another.", "The spectrum is that of this magnetic state, and weak moments that the real metal lacks could hide an instability.", "Wavevectors q are in the reciprocal axes of the conventional cell.", "The values leave out spin–orbit coupling.", "The remaining notes are on the crystal's structure and ground state.", "r²SCAN+U can choose the wrong magnetic order, or give one to a crystal that really has none.", "A U can give moments to a compound with one d electron that really has none, as it does the metal SrVO₃, and VO₂, whose ions really pair."], "caution": "Some of these results are doubtful; see the notes after them.", "values": {"mean_linear_expansion_at_300_K_1e-6_per_K": null}, "structure": {"cell": {"a": 8.862, "b": 6.589, "c": 7.2, "beta": 113.13}, "sites": [["Ti", "2a", 0, 0, 0], ["Ti", "4i", 0.3377, 0, 0.328], ["Ti", "4i", 0.3432, 0, 0.8423], ["Ta", "2c", 0, 0, 0.5], ["O", "4g", 0, 0.2956, 0], ["O", "4i", 0.1025, 0, 0.2969], ["O", "4i", 0.2327, 0, 0.0382], ["O", "4i", 0.4357, 0, 0.6301], ["O", "8j", 0.1645, 0.1989, 0.6646]], "relaxed_in": "r²SCAN+U (U = 1.4 eV on Ti)", "starting_structure": "a guess, made by putting other elements into another crystal's structure, and relaxing or resizing it with learned potentials"}, "ground_state": {"method": "r²SCAN+U", "program": "our DFT code", "energy_above_hull_meV_per_atom": 10, "magnetic_order": "ferromagnetic", "kind_of_order_is_decided_in_this_method": false}, "notes_on_the_results": {"notes": ["No expansion was calculated, since the quasi-harmonic approximation needs every phonon to be real.", "With so small a gap the electrons are smeared by 0.15 eV, as a metal's are, which can put some of them across it.", "There are imaginary modes at 6 of the 6 wavevectors that were calculated. The lowest calculated mode is 410i cm⁻¹ at q = (1/2, 1/2, 1/2). It has 85% of its kinetic energy on O and 14% on Ti. O moves furthest. So the crystal, as calculated, would distort at 0 K.", "The remaining notes are on the crystal's structure and ground state.", "The magnetic order is undecided, since the lowest states are too close to rank with confidence.", "The gap depends on the order: in r²SCAN+U and on the same k-points, another state, with opposed spins and no net moment, has a gap that is 0.09 eV wider."]}, "run_times": {"this_property": ["Our DFT code, r²SCAN+U single point, 152 runs (spin-polarised): from 22 s (18 atoms, 256 k-points) to 3.5 min (36 atoms, 128 k-points) on 16 vCPUs, summing to 4.8 h.", "phonopy, phonon spectrum and thermal properties from given force constants (18 atoms): 2 s on 4 vCPUs (Intel Xeon).", "phonopy, phonon density of states from given force constants (18 atoms): 1 s on 4 vCPUs (Intel Xeon).", "Together these used 77 vCPU-hours."]}}